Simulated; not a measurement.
{"formula": "MgAgSn", "space_group": "F-43m", "property": "relaxed structure and formation energy", "method": {"name": "r²SCAN", "program": "dft", "known_error": "On alloys and other crystals with few anions or none in our tests, it missed measured formation enthalpies by 0.05 eV per atom and volumes by 1.5% on average. Its competing phases and elements may have used any of our builds. Put on one zero, their energies agreed within 0.13 meV per atom in nine of ten, but about one magnetic run in fifty ended in another state."}, "notes": ["A learned potential took the relaxation's first steps, and DFT finished it. No distortion of lower symmetry was looked for, except any that an order of spins or orbitals brings, so the crystal may be unstable against one.", "The values with spin–orbit coupling rest on a further run, with no atom moved. All the others leave it out.", "The hull is built from a list of measured and predicted phases of these elements, in the same method. Most of those were relaxed by a learned potential and then loosely by DFT, which in a few left the potential's cell as it was.", "In our tests the cohesive energies of 22 transition metals missed by 0.4 eV per atom on average, and a compound carries its elements' errors in proportion.", "The states at the Fermi level are averaged over about 0.1 eV.", "The formation energy is relative to hcp Mg, fcc Ag and grey Sn.", "Our list of phases has no other structure of this formula, so none was compared.", "r²SCAN puts grey tin, the reference for Sn, about 0.1 eV per atom too far below white tin, the metal (against the real difference in Mehl et al., arXiv:2010.07168). So a metal's formation energy can be about 0.1 eV too high for each Sn atom, as our fit to measured intermetallics also finds, with a wide scatter. That changes its energy above the hull only where elemental Sn is a competing phase."], "structure": {"cell": {"a": 6.478}, "sites": [["Mg", "4a", 0, 0, 0], ["Ag", "4c", 0.25, 0.25, 0.25], ["Sn", "4b", 0.5, 0.5, 0.5]], "relaxed_in": "r²SCAN", "before_relaxation": {"source": "a calculated one from the Open Quantum Materials Database", "space_group": "F-43m", "cell": {"a": 6.526}, "sites": [["Mg", "4a", 0, 0, 0], ["Ag", "4c", 0.25, 0.25, 0.25], ["Sn", "4b", 0.5, 0.5, 0.5]]}}, "values": {"formation_energy_eV_per_atom": -0.153, "energy_above_hull_meV_per_atom": 0, "cohesive_energy_eV_per_atom": 2.77, "band_gap_eV": 0.0, "states_at_fermi_level_per_eV_per_atom": 0.34, "unenhanced_sommerfeld_coefficient_mJ_per_K2_per_mol_of_atoms": 0.81, "density_g_per_cm3": 6.13, "volume_Å3_per_atom": 22.65, "magnetic_order": "none", "formation_energy_with_spin_orbit_eV_per_atom": -0.155, "band_gap_with_spin_orbit_eV": 0.0, "states_at_fermi_level_with_spin_orbit_per_eV_per_atom": 0.34, "dimensions_of_bonding": 3, "is_polar": false, "nearest_neighbours_Å": {"Ag–Sn": 2.81, "Mg–Ag": 2.81}, "neighbours": {"Mg": "4 Ag at 2.81 Å and 6 Sn at 3.24 Å", "Ag": "4 Sn at 2.81 Å and 4 Mg at 2.81 Å", "Sn": "4 Ag at 2.81 Å and 6 Mg at 3.24 Å"}, "lowest_mixture_of_other_formulas": [{"formula": "MgAg3", "space_group": "Cmcm", "share_of_atoms": 0.444, "formation_energy_eV_per_atom": -0.13, "structure_is_by_analogy": true}, {"formula": "Mg2Sn", "space_group": "Fm-3m", "share_of_atoms": 0.333, "formation_energy_eV_per_atom": -0.26, "structure_is_from": "the Materials Project"}, {"formula": "Sn", "share_of_atoms": 0.222}], "energy_above_that_mixture_meV_per_atom": -8}, "notes_on_the_results": {"notes": ["The relaxed crystal is itself among the listed phases, one built by analogy with a form of MgAuSn.", "No lower state came from starting with parallel spins."]}, "run_times": {"relaxation_and_ground_state": ["The learned potential PET-MAD, first guess at the structure, which DFT may not use (3 atoms): 17 s on 4 vCPUs (AMD EPYC).", "r²SCAN single point, 4 runs (3 atoms): from 4 s (8×8×8 k-mesh, light settings) to 7 s (8×8×8 k-mesh, spin-polarised, light settings) on 4 vCPUs (AMD EPYC), summing to 23 s.", "r²SCAN relaxation, 2 runs (3 atoms, 4 steps): 10 s (8×8×8 k-mesh) and 13 s (15×15×15 k-mesh) on 4 vCPUs (AMD EPYC).", "r²SCAN single point with band energies (3 atoms, 9×9×9 k-mesh, bands at 108 k-points): 9 s on 4 vCPUs (AMD EPYC).", "r²SCAN single point with density of states (3 atoms, 2,000 k-points): 11 s on 4 vCPUs (AMD EPYC).", "r²SCAN+SOC single point with density of states (3 atoms, 2,000 k-points): 11 s on 16 vCPUs (AMD EPYC).", "Together these used 8.5 vCPU-minutes."]}}